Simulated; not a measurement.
{"capacitor": "A film of tetragonal (P4mm) BaTiO₃ (001), 17 cation planes thick, ending in TiO₂, at the polar bulk's lattice, on SrO-ended SrRuO₃(001) and under Ir(001)", "model": "It's a periodic stack at 0 K, which starts as one domain with abrupt, coherent interfaces, though the search may move their outermost anions. The two electrodes' slabs touch across the cell's boundary, which shorts the capacitor. The cell's area is 15.7 Å², each plane has 1 of the film's cations, and the electrodes are strained onto it. All but three planes at each face of the film move sideways as one, so in its middle the octahedra can't tilt, nor the film polarise in its plane. Each electrode is centred on the fourfold axis of a simple perovskite's cell, and the stack is held to whatever symmetry it has.", "method": "Plane-wave PAW DFT in VASP 6.6.1 at 520 eV, with 9 irreducible k-points, Gaussian smearing of 0.15 eV and no spin. For each face the learned potential PET-MAD proposed structures, from the registries that keep a simple perovskite's fourfold axis, at one orientation of the electrode. PET-MAD alone chose the two electrodes' registry on each other. The whole stack's atoms and its third cell vector were then relaxed in r²SCAN+rVV10, with PET-MAD proposing the steps. Every other method is a single point on that structure. A barrier is the distance from the Fermi level to the film's band edge, extrapolated to its outermost cations along the straight line of the electrostatic potential at its middle's atoms, whose slope is the field. In a polar (001) fluorite that line is fitted with a tail from each face, which falls to 31% a plane, so its field is the one that the middle would have without the faces' distortions. r²SCAN+rVV10's edges are those of a crystal that repeats the film's middle, on a Γ-centred mesh and without spin–orbit coupling. Each other method's edges are those, moved by its difference from r²SCAN+rVV10 in the bulk. r²SCAN+rVV10, PBEsol, LDA and RPBE, whose gaps are too small, are each self-consistent in the whole stack, as is TASK, whose gap is wider. The values with HSE06's edges keep r²SCAN+rVV10's potential and Fermi level in the stack. The polarisation is the Berry phase of the crystal that repeats the middle, and the displacement field adds the electrons' response to the film's field, by PBEsol's optical permittivity. A layer's offset is null where it lacks a fifth or more of the bulk's anions. A contact is a pair within 1.2 times the sum of its covalent radii, and isn't a bond where anions lie between two metals.", "known_errors": "These ideal interfaces miss our marks against measured ones, which are rough, oxidised and full of defects. Our 52 barriers with HSE06's edges are a mean of 0.6 eV (28%) off, counting three that we couldn't calculate as wholly wrong, and their changes between electrodes 0.47 eV (94%), with 71% of signs right. In GaN the Fermi level always came out too near the valence band, by up to 1.2 eV. In our own tests, HSE06 in the whole stack differed from its edges alone by a mean of 0.15 eV, and by up to 0.7 (25%). An electrode twice as thick moved two stacks' barriers by up to 0.07 eV (3%), and Quantum ESPRESSO matched VASP's PBEsol barriers to a mean of 0.01 eV (under 1%). The barriers' changes on switching also miss our mark. Eight are a mean of 0.7 eV (130%) from measured ones, which is worse than guessing no change. SrRuO₃'s screening length on BaTiO₃ is 2.1 and 3.4 times two measured ones. An electrode twice as thick moved two stacks' changes by 0.05 eV (14 and 10%). Faces of nearly the same energy can have very different barriers, and the search can miss a lower one. Between HfO₂, Hf₀.₅Zr₀.₅O₂ and ZrO₂ on one electrode, beyond the usual shift between those films, 30% of the barriers differed by over 0.25 eV (14% of their mean), and the worst by 2.5 eV, which can reverse the change on switching. So such a difference may come from the face that was found, and not from the film or electrode.", "numerical_checks": {"polarised_upwards": "The relaxation took 7 DFT points, and left a largest force of 0.019 eV/Å. A single point with spin ended with moments of up to 1.39 µB, on Ru, and an energy 0.780 eV a cell lower. A finer k-mesh moves PBEsol's barriers by up to 0.025 eV (1.4% of its gap), and the voltage across the film from 0.297 to 0.256 V (by 14%). Spin moves r²SCAN+rVV10's barriers by up to 0.145 eV (6.5% of its gap), and the voltage across the film from 0.248 to 0.394 V (by 59%).", "polarised_downwards": "The relaxation took 5 DFT points, and left a largest force of 0.023 eV/Å. A single point with spin ended with moments of up to 1.39 µB, on Ru, and an energy 0.780 eV a cell lower. A finer k-mesh moves PBEsol's barriers by up to 0.026 eV (1.4% of its gap), and the voltage across the film from 0.311 to 0.263 V (by 15%). Spin moves r²SCAN+rVV10's barriers by up to 0.169 eV (7.6% of its gap), and the voltage across the film from 0.267 to 0.445 V (by 67%)."}, "doubts": ["Some of these results are doubtful; see the notes after them."], "the_film's_bulk": {"lattice": "stress-free", "atoms_in_its_cell": 5, "that_cell's_r²SCAN+rVV10_edges_A": [3.965, 3.965, 4.061], "angles_deg": [90.0, 90.0, 90.0], "gaps_eV": {"r²SCAN+rVV10": 2.23, "PBEsol": 1.83, "LDA": 1.78, "RPBE": 1.91, "TASK": 2.62, "HSE06": 3.33}, "the_polar_phase's_r²SCAN+rVV10_polarisation_across_the_film_uC_per_cm2": 34.4, "its_PBEsol_optical_permittivity": 5.65}, "the_bottom_electrode": {"crystal": "cubic perovskite SrRuO₃", "face": "SrO-ended SrRuO₃(001)", "r²SCAN+rVV10_bulk_a_b_c_A": [3.919, 3.919, 3.919], "principal_strains_to_fit_the_film_percent": [1.2, 1.2], "atomic_planes": 7, "atoms_in_its_first_plane": {"Sr": 1, "O": 1}}, "the_top_electrode": {"crystal": "fcc Ir", "face": "Ir(001)", "r²SCAN+rVV10_bulk_a_b_c_A": [3.847, 3.847, 3.847], "principal_strains_to_fit_the_film_percent": [3.1, 3.1], "atomic_planes": 5, "atoms_in_its_first_plane": {"Ir": 2}}, "polarised_upwards": {"outcome": "Its polarisation reversed.", "between_the_outermost_cation_planes_A": 32.41, "barriers_at_the_bottom_and_top_eV": {"HSE06's edges on r²SCAN+rVV10's line-up": {"for_electrons": [0.58, 0.83], "for_holes": [2.74, 2.49]}, "r²SCAN+rVV10": {"for_electrons": [0.19, 0.44], "for_holes": [2.03, 1.78]}, "PBEsol": {"for_electrons": [0.01, 0.31], "for_holes": [1.81, 1.51]}, "LDA": {"for_electrons": [-0.02, 0.28], "for_holes": [1.79, 1.49]}, "RPBE": {"for_electrons": [0.06, 0.35], "for_holes": [1.84, 1.56]}, "TASK": {"for_electrons": [0.3, 0.58], "for_holes": [2.32, 2.04]}, "PBEsol_on_a_finer_k-mesh": {"for_electrons": [0.03, 0.28], "for_holes": [1.79, 1.54]}, "r²SCAN+rVV10_with_spin": {"for_electrons": [0.05, 0.44], "for_holes": [2.17, 1.78]}}, "upward_field_in_the_film_MV_per_cm": {"r²SCAN+rVV10": 0.8, "PBEsol": 0.9, "LDA": 0.9, "RPBE": 0.9, "TASK": 0.9}, "r²SCAN+rVV10_in_the_middle": {"upward_polarisation_of_its_structure_at_no_field_uC_per_cm2": -31.3, "upward_displacement_field_uC_per_cm2": -30.9, "strain_across_the_film_percent": -0.3}, "r²SCAN+rVV10_cation_planes_from_the_bottom": {"height_A": [0.0, 2.06, 4.02, 6.11, 8.07, 10.16, 12.12, 14.21, 16.17, 18.26, 20.22, 22.31, 24.27, 26.36, 28.32, 30.38, 32.41], "cations'_offset_above_their_layer's_anions_A": [-0.09, -0.12, -0.13, -0.11, -0.13, -0.11, -0.13, -0.11, -0.13, -0.11, -0.13, -0.11, -0.13, -0.11, -0.12, -0.14, -0.03], "that_offset_in_the_bulk_A": [0.14, 0.13, 0.14, 0.13, 0.14, 0.13, 0.14, 0.13, 0.14, 0.13, 0.14, 0.13, 0.14, 0.13, 0.14, 0.13, 0.14], "states_at_the_Fermi_level_per_eV_and_cation": [0.058, 0.0012, 0.003, 2.1e-05, 0.00022, 1.1e-06, 1.7e-05, 1.2e-07, 5.7e-06, 5.3e-07, 4.4e-05, 7.4e-06, 0.00057, 0.00016, 0.0089, 0.0053, 0.16], "cations'_mean_Bader_charge_e": [2.28, 1.56, 2.29, 1.56, 2.29, 1.56, 2.29, 1.56, 2.29, 1.56, 2.29, 1.56, 2.29, 1.56, 2.29, 1.57, 2.13]}, "r²SCAN+rVV10_interfaces": {"bottom": {"outermost_cations_to_the_electrode's_first_plane_A": 1.87, "that_plane's_buckling_A": 0.12, "outermost_non-metals'_heights_beyond_those_cations_A": {"O": [-0.09, -0.09]}, "contacts_from_the_film_to_the_electrode": [{"pair": "Ti–O", "per_nm2": 6.4, "shortest_and_mean_A": [1.82, 1.82]}, {"pair": "O–Sr", "per_nm2": 25.4, "shortest_and_mean_A": [2.83, 2.83]}, {"pair": "Ti–Sr", "per_nm2": 25.4, "shortest_and_mean_A": [3.41, 3.41]}, {"pair": "Ba–Sr", "per_nm2": 6.4, "shortest_and_mean_A": [3.99, 3.99]}], "Bader_charge_of_the_electrode's_nearer_half_e_per_nm2": 0.47, "outermost_non-metals'_mean_Bader_charges_e": {"O": -1.32}, "search": "Of 2 structures relaxed on PET-MAD, no other was distinct and low enough to try in DFT."}, "top": {"outermost_cations_to_the_electrode's_first_plane_A": 2.08, "that_plane's_buckling_A": 0.01, "outermost_non-metals'_heights_beyond_those_cations_A": {"O": [0.03, 0.04]}, "contacts_from_the_film_to_the_electrode": [{"pair": "O–Ir", "per_nm2": 12.7, "shortest_and_mean_A": [2.04, 2.05]}, {"pair": "Ti–Ir", "per_nm2": 25.4, "shortest_and_mean_A": [2.87, 2.87]}], "Bader_charge_of_the_electrode's_nearer_half_e_per_nm2": 0.9, "outermost_non-metals'_mean_Bader_charges_e": {"O": -1.14}, "search": "Of 4 structures relaxed on PET-MAD, no other was distinct and low enough to try in DFT."}}, "r²SCAN+rVV10_structure": {"formula": "Ti9O36Ba8Ir10Sr4Ru3", "cell_A": [[3.965, 0.0, 0.0], [0.0, 3.965, 0.0], [0.0, 1.983, 57.783]], "atoms_x_y_z_A": "O 1.98 1.98 -13.67; Sr 0.00 0.00 -13.18; Ru 1.98 1.98 -11.64; O 0.00 1.98 -11.59; O 1.98 0.00 -11.59; O 1.98 1.98 -9.68; Sr 0.00 0.00 -9.60; Ru 1.98 1.98 -7.73; O 0.00 1.98 -7.72; O 1.98 0.00 -7.72; Sr 0.00 0.00 -5.79; O 1.98 1.98 -5.77; Ru 1.98 1.98 -3.82; O 0.00 1.98 -3.76; O 1.98 0.00 -3.76; Sr 0.00 0.00 -1.93; O 1.98 1.98 -1.82; Ti 1.98 1.98 0.00; O 1.98 0.00 0.09; O 0.00 1.98 0.09; Ba 0.00 0.00 2.06; O 1.98 1.98 2.17; Ti 1.98 1.98 4.02; O 1.98 0.00 4.15; O 0.00 1.98 4.15; Ba 0.00 0.00 6.11; O 1.98 1.98 6.22; Ti 1.98 1.98 8.07; O 1.98 0.00 8.20; O 0.00 1.98 8.20; Ba 0.00 0.00 10.16; O 1.98 1.98 10.27; Ti 1.98 1.98 12.12; O 1.98 0.00 12.25; O 0.00 1.98 12.25; Ba 0.00 0.00 14.21; O 1.98 1.98 14.32; Ti 1.98 1.98 16.17; O 1.98 0.00 16.30; O 0.00 1.98 16.30; Ba 0.00 0.00 18.26; O 1.98 1.98 18.37; Ti 1.98 1.98 20.22; O 1.98 0.00 20.35; O 0.00 1.98 20.35; Ba 0.00 0.00 22.31; O 1.98 1.98 22.42; Ti 1.98 1.98 24.27; O 1.98 0.00 24.40; O 0.00 1.98 24.40; Ba 0.00 0.00 26.36; O 1.98 1.98 26.47; Ti 1.98 1.98 28.32; O 1.98 0.00 28.45; O 0.00 1.98 28.45; Ba 0.00 0.00 30.38; O 1.98 1.98 30.52; Ti 1.98 1.98 32.41; O 1.98 0.00 32.44; O 0.00 1.98 32.44; Ir 1.98 0.00 34.48; Ir 0.00 1.98 34.49; Ir 0.00 0.00 36.30; Ir 1.98 1.98 36.34; Ir 0.00 1.98 38.19; Ir 1.98 0.00 38.21; Ir 1.98 1.98 40.11; Ir 0.00 0.00 40.12; Ir 0.00 1.98 41.77; Ir 1.98 0.00 42.06"}}, "polarised_downwards": {"outcome": "It stays polar, with 91% of the bulk's polarisation across its middle.", "between_the_outermost_cation_planes_A": 32.41, "barriers_at_the_bottom_and_top_eV": {"HSE06's edges on r²SCAN+rVV10's line-up": {"for_electrons": [0.56, 0.83], "for_holes": [2.77, 2.5]}, "r²SCAN+rVV10": {"for_electrons": [0.17, 0.44], "for_holes": [2.05, 1.79]}, "PBEsol": {"for_electrons": [-0.01, 0.31], "for_holes": [1.82, 1.51]}, "LDA": {"for_electrons": [-0.04, 0.28], "for_holes": [1.81, 1.49]}, "RPBE": {"for_electrons": [0.04, 0.34], "for_holes": [1.86, 1.56]}, "TASK": {"for_electrons": [0.27, 0.57], "for_holes": [2.35, 2.04]}, "PBEsol_on_a_finer_k-mesh": {"for_electrons": [0.02, 0.28], "for_holes": [1.8, 1.54]}, "r²SCAN+rVV10_with_spin": {"for_electrons": [0.0, 0.44], "for_holes": [2.22, 1.78]}}, "upward_field_in_the_film_MV_per_cm": {"r²SCAN+rVV10": 0.8, "PBEsol": 1.0, "LDA": 1.0, "RPBE": 0.9, "TASK": 0.9}, "r²SCAN+rVV10_in_the_middle": {"upward_polarisation_of_its_structure_at_no_field_uC_per_cm2": -31.5, "upward_displacement_field_uC_per_cm2": -31.1, "strain_across_the_film_percent": -0.3}, "r²SCAN+rVV10_cation_planes_from_the_bottom": {"height_A": [0.0, 2.05, 4.02, 6.11, 8.07, 10.16, 12.12, 14.21, 16.17, 18.26, 20.22, 22.31, 24.27, 26.35, 28.32, 30.38, 32.41], "cations'_offset_above_their_layer's_anions_A": [-0.09, -0.12, -0.13, -0.11, -0.13, -0.11, -0.13, -0.11, -0.13, -0.11, -0.13, -0.11, -0.13, -0.12, -0.12, -0.14, -0.03], "that_offset_in_the_bulk_A": [-0.14, -0.13, -0.14, -0.13, -0.14, -0.13, -0.14, -0.13, -0.14, -0.13, -0.14, -0.13, -0.14, -0.13, -0.14, -0.13, -0.14], "states_at_the_Fermi_level_per_eV_and_cation": [0.059, 0.0012, 0.0032, 2.2e-05, 0.00024, 1.2e-06, 1.9e-05, 1.4e-07, 6.2e-06, 5.4e-07, 4.5e-05, 7.4e-06, 0.00057, 0.00016, 0.0089, 0.0053, 0.16], "cations'_mean_Bader_charge_e": [2.28, 1.56, 2.29, 1.56, 2.29, 1.56, 2.29, 1.56, 2.29, 1.56, 2.29, 1.56, 2.29, 1.56, 2.29, 1.57, 2.13]}, "r²SCAN+rVV10_interfaces": {"bottom": {"outermost_cations_to_the_electrode's_first_plane_A": 1.88, "that_plane's_buckling_A": 0.12, "outermost_non-metals'_heights_beyond_those_cations_A": {"O": [-0.09, -0.09]}, "contacts_from_the_film_to_the_electrode": [{"pair": "Ti–O", "per_nm2": 6.4, "shortest_and_mean_A": [1.82, 1.82]}, {"pair": "O–Sr", "per_nm2": 25.4, "shortest_and_mean_A": [2.83, 2.83]}, {"pair": "Ti–Sr", "per_nm2": 25.4, "shortest_and_mean_A": [3.41, 3.41]}, {"pair": "Ba–Sr", "per_nm2": 6.4, "shortest_and_mean_A": [3.99, 3.99]}], "Bader_charge_of_the_electrode's_nearer_half_e_per_nm2": 0.47, "outermost_non-metals'_mean_Bader_charges_e": {"O": -1.32}, "search": "Of 2 structures relaxed on PET-MAD, no other was distinct and low enough to try in DFT."}, "top": {"outermost_cations_to_the_electrode's_first_plane_A": 2.08, "that_plane's_buckling_A": 0.01, "outermost_non-metals'_heights_beyond_those_cations_A": {"O": [0.03, 0.04]}, "contacts_from_the_film_to_the_electrode": [{"pair": "O–Ir", "per_nm2": 12.7, "shortest_and_mean_A": [2.05, 2.05]}, {"pair": "Ti–Ir", "per_nm2": 25.4, "shortest_and_mean_A": [2.87, 2.87]}], "Bader_charge_of_the_electrode's_nearer_half_e_per_nm2": 0.9, "outermost_non-metals'_mean_Bader_charges_e": {"O": -1.14}, "search": "Of 4 structures relaxed on PET-MAD, no other was distinct and low enough to try in DFT."}}, "r²SCAN+rVV10_structure": {"formula": "Ti9O36Ba8Sr4Ru3Ir10", "cell_A": [[3.965, 0.0, 0.0], [0.0, 3.965, 0.0], [0.0, 1.983, 57.786]], "atoms_x_y_z_A": "O 1.98 1.98 -13.67; Sr 0.00 0.00 -13.18; Ru 1.98 1.98 -11.64; O 0.00 1.98 -11.59; O 1.98 0.00 -11.59; O 1.98 1.98 -9.68; Sr 0.00 0.00 -9.60; Ru 1.98 1.98 -7.72; O 0.00 1.98 -7.72; O 1.98 0.00 -7.72; Sr 0.00 0.00 -5.79; O 1.98 1.98 -5.77; Ru 1.98 1.98 -3.82; O 0.00 1.98 -3.76; O 1.98 0.00 -3.76; Sr 0.00 0.00 -1.93; O 1.98 1.98 -1.82; Ti 1.98 1.98 0.00; O 1.98 0.00 0.09; O 0.00 1.98 0.09; Ba 0.00 0.00 2.05; O 1.98 1.98 2.17; Ti 1.98 1.98 4.02; O 1.98 0.00 4.15; O 0.00 1.98 4.15; Ba 0.00 0.00 6.11; O 1.98 1.98 6.22; Ti 1.98 1.98 8.07; O 0.00 1.98 8.19; O 1.98 0.00 8.20; Ba 0.00 0.00 10.16; O 1.98 1.98 10.27; Ti 1.98 1.98 12.12; O 1.98 0.00 12.25; O 0.00 1.98 12.25; Ba 0.00 0.00 14.21; O 1.98 1.98 14.32; Ti 1.98 1.98 16.17; O 1.98 0.00 16.30; O 0.00 1.98 16.30; Ba 0.00 0.00 18.26; O 1.98 1.98 18.37; Ti 1.98 1.98 20.22; O 0.00 1.98 20.34; O 1.98 0.00 20.35; Ba 0.00 0.00 22.31; O 1.98 1.98 22.42; Ti 1.98 1.98 24.27; O 1.98 0.00 24.40; O 0.00 1.98 24.40; Ba 0.00 0.00 26.35; O 1.98 1.98 26.47; Ti 1.98 1.98 28.32; O 1.98 0.00 28.45; O 0.00 1.98 28.45; Ba 0.00 0.00 30.38; O 1.98 1.98 30.52; Ti 1.98 1.98 32.41; O 1.98 0.00 32.44; O 0.00 1.98 32.45; Ir 1.98 0.00 34.49; Ir 0.00 1.98 34.49; Ir 0.00 0.00 36.30; Ir 1.98 1.98 36.34; Ir 0.00 1.98 38.20; Ir 1.98 0.00 38.21; Ir 1.98 1.98 40.12; Ir 0.00 0.00 40.13; Ir 0.00 1.98 41.78; Ir 1.98 0.00 42.06"}}, "notes_on_the_results": {"doubts": ["With the film polarised upwards, it didn't keep its starting state throughout. Its polarisation reversed.", "With the film polarised upwards, spin moves r²SCAN+rVV10's barriers by up to 0.145 eV (6.5% of its gap), and the voltage across the film from 0.248 to 0.394 V (by 59%).", "With the film polarised upwards, in r²SCAN+rVV10 a band edge at a face is within 0.3 eV of the Fermi level or past it, so carriers may spill into the film and screen it more than they would with the true gap.", "With the film polarised downwards, spin moves r²SCAN+rVV10's barriers by up to 0.169 eV (7.6% of its gap), and the voltage across the film from 0.267 to 0.445 V (by 67%).", "With the film polarised downwards, in r²SCAN+rVV10 a band edge at a face is within 0.3 eV of the Fermi level or past it, so carriers may spill into the film and screen it more than they would with the true gap."]}, "run_times": ["r²SCAN+rVV10 relaxation of the film's bulk crystal in VASP (5 atoms): 494 s on 32 vCPUs (AMD EPYC).", "r²SCAN+rVV10, PBEsol, LDA, RPBE, TASK band edges of the film's bulk crystal in VASP (5 atoms): 51 s on 32 vCPUs (AMD EPYC).", "HSE06 band edges of the film's bulk crystal in VASP (5 atoms): 881 s on 32 vCPUs (AMD EPYC).", "r²SCAN+rVV10 Berry phases and PBEsol optical permittivity of the film's bulk crystal in VASP (5 atoms): 1,003 s on 32 vCPUs (AMD EPYC).", "r²SCAN+rVV10 relaxation of an electrode's bulk crystal in VASP, 2 runs (4 to 5 atoms): 359 to 482 s each on 16 vCPUs (AMD EPYC).", "search for an interface's structure with the learned potential PET-MAD, 4 runs (28 to 35 atoms): 24 to 37 s each on 8 vCPUs (AMD EPYC).", "search for the contact between two electrodes with the learned potential PET-MAD (27 atoms): 57 s on 32 vCPUs (AMD EPYC).", "first relaxation of a capacitor with the learned potential PET-MAD, 2 runs (70 atoms): 13 s each on 8 vCPUs (AMD EPYC, Intel Xeon).", "r²SCAN+rVV10 relaxation of a capacitor in VASP, with steps from PET-MAD, 3 runs (70 atoms): 1,094 to 4,839 s each on 32 vCPUs (AMD EPYC, Intel Xeon).", "r²SCAN+rVV10 single point of a capacitor in VASP, with Bader charges by critic2, 2 runs (70 atoms): 986 to 1,079 s each on 32 vCPUs (AMD EPYC, Intel Xeon).", "PBEsol, LDA, RPBE single points of a capacitor in VASP, 2 runs (70 atoms): 722 to 942 s each on 32 vCPUs (AMD EPYC).", "PBEsol single point of a capacitor in VASP, 2 runs (70 atoms): 558 to 619 s each on 32 vCPUs (AMD EPYC, Intel Xeon).", "r²SCAN+rVV10 single point of a capacitor with spin in VASP, 2 runs (70 atoms): 2,145 to 2,491 s each on 32 vCPUs (AMD EPYC, Intel Xeon).", "TASK single point of a capacitor in VASP, 2 runs (70 atoms): 771 to 1,207 s each on 32 vCPUs (AMD EPYC, Intel Xeon).", "r²SCAN+rVV10 band edges and Berry phase of a crystal that repeats the film's middle in VASP, 2 runs (5 atoms): 108 to 647 s each on 32 vCPUs (AMD EPYC)."]}